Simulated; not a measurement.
{"material": "A monolayer of AlInSe₂Te (Se–Al–Te–In–Se from the bottom), of α-In₂Se₃'s type", "series": ["Monolayers of α-In₂Se₃'s type, with Se–X–Te–In–Se from the bottom: the element X changes", "Monolayers of α-In₂Se₃'s type, with Se–Al–X–In–Se from the bottom: the element X changes", "Monolayers of α-In₂Se₃'s type, with Se–Al–Te–X–Se from the bottom: the element X changes"], "method": "Plane-wave PAW DFT in VASP, with static nuclei and a dipole correction, for a free-standing layer. It's relaxed in r²SCAN+rVV10 at 500 eV and 9×9 k-points, and everything is relaxed again in each of r²SCAN, PBEsol and LDA. In r²SCAN+rVV10, r²SCAN, PBEsol and LDA, in which some of its forms have small gaps, the energies of its path and forms are instead from single points on those structures, with 18×18 k-points. The search's forms have no such points. The polar form's lattice is relaxed. HSE06 gives single points on the r²SCAN+rVV10 structures, at 500 eV and 9×9 k-points. Levels are generalised Kohn–Sham ones, on the mesh and the lines of symmetry, or for HSE06 on its mesh and at the main method's edges and valleys. Spin–orbit coupling is left out unless it's named, and starts with spin were tried in r²SCAN+rVV10. The layer's type of structure is assumed, and it may never have been made in that form. The polar form is tested by shaking it and relaxing it again without symmetry, in one cell. A reversal is the same in every cell, on the polar form's lattice. Its path is a climbing-image elastic band without symmetry, by way of the lowest of several forms that lie midway between the polarities. Any other of those that lies under that band's top gets a band too, and the lowest top, to within 1%, is the barrier. It's tested for a lower way beside it, by its curvatures or, if it's a midway form, by a shake. HSE06's barrier is the summit of a curve through its energies and slopes at every point of r²SCAN+rVV10's path, and not its own saddle's. Real layers switch by nuclei and moving walls, so the barrier gives no coercive field or Curie temperature. Where a gap is closed, or so small that the smearing lets charge cross it, those k-points are too few. So unless a doubt says otherwise, the levels there, and any step and moved electrons, are from single points with 30×30 k-points and a smearing of 0.01 eV. Those points aren't used for the structures, energies or paths. The FFT grids are set by hand, so that compared runs share them, and VASP warns wherever one is under its accurate size.", "definitions": "The cell is hexagonal, with 5 atoms. In the polar form the planes are stacked as AbBcA from the bottom, so that the lower metal is fourfold and the upper one sixfold, and reversal swaps those. The polar shift is the middle anion's height over the metals' mean. A metal counts as sixfold if its second distance to that anion is under 1.38 times its first, unless both metals' are over 1.3 times and they have slid over 0.3 of the lattice constant from the stacking AbCaB. The potential's step is the electrostatic potential in the vacuum above less that below, and so is positive where the dipole points up. An electron's vacuum level is that much higher below than above. The polarisation is the dipole per area, which is ε₀ times the step. The barrier is the top of the path over the polar form, with that form's lattice held.", "known_errors": ["Against measurements, r²SCAN+rVV10's mean absolute error, as a share of their mean, is 0.4% for lattice constants (16 values; 8% in changes between like cases, with 15 of 16 the right way; mark met); 21% for polar displacements in the types of NbOI₂ and CuInP₂S₆ (8 values, mostly too low; 33% in changes between like cases, with 5 of 5 the right way; mark missed); 5% for the metals' pairing in NbOI₂'s type (3 values, mostly too high; 16% in changes between like cases, with 3 of 3 the right way; mark met); and it's right on whether one cell is polar, antipolar or centred for 17 of 17 compounds (mark met). The marks are our own, and were set beforehand. Nearly all those measurements are of bulk crystals, and some at room temperature. They don't include the lattices of SnS, SnSe, GeS or GeSe, on which the methods differ far more.", "Polarisations and barriers weren't checked against measurements. In an early sample of these monolayers, r²SCAN+rVV10's barriers differ from the RPA's by 4.6% (4 cases, mostly above, and 8% at worst). A barrier depends steeply on the lattice. Repeats with other shakes and four times the search found no lower form, and moved the relaxed barriers by up to 0.2 meV a cell in SnS, GeSe and In₂Se₃, and 2.5 meV (0.9%) in CuInP₂S₆.", "In an early sample, Quantum ESPRESSO differs from VASP by 0.1% (2 cases, mostly below, and 0.8% at worst) in the polarisation, and 3.0% (2 cases, and 47% at worst) in the barrier. Each such percentage is the sum of the differences' sizes over the sum of the values'. A later case can differ by more than the sample's worst.", "Band edges and gaps weren't checked against measurements. These methods' gaps, HSE06's included, are usually under a free layer's quasiparticle gap."], "doubts": ["Some of these results are doubtful; see the notes after them."], "verdict": {"r²SCAN+rVV10": "The polar form is a local minimum.", "r²SCAN": "The polar form is a local minimum.", "PBEsol": "The polar form is unstable. When shaken it falls by 148.8 meV a cell, to a form whose shift is 0.12 Å in size. So no barrier is given.", "LDA": "The polar form is unstable. When shaken it falls by 151.4 meV a cell, to a form whose shift is 0.11 Å in size. So no barrier is given.", "methods_agree_on_whether_it_has_a_stable_polar_form": "no", "lower_forms": "Another form, listed below or met on the path of reversal, lies under it by at least 45 meV a cell in r²SCAN+rVV10, 30 meV a cell in r²SCAN, 183 meV a cell in PBEsol and 185 meV a cell in LDA."}, "form_relaxed_from_a_polar_start": {"r²SCAN+rVV10": {"lattice_A": [3.991], "thickness_A": 6.8, "polar_shift_A": 0.29}, "r²SCAN": {"lattice_A": [4.009], "thickness_A": 6.79, "polar_shift_A": 0.291}, "PBEsol": {"lattice_A": [3.978], "thickness_A": 6.82, "polar_shift_A": 0.307}, "LDA": {"lattice_A": [3.947], "thickness_A": 6.77, "polar_shift_A": 0.307}, "r²SCAN+rVV10_bonds_A": ["Al: 3 Se at 2.52, 1 Te at 2.52", "In: 3 Se at 2.66, 3 Te at 3.01"], "polarisation_pC_per_m": {"r²SCAN+rVV10": -12.55, "r²SCAN": -12.38, "PBEsol": -10.96, "LDA": -11.09, "HSE06": -12.55}, "potential's_step_V": {"r²SCAN+rVV10": -1.417, "r²SCAN": -1.398, "PBEsol": -1.238, "LDA": -1.253, "HSE06": -1.418}, "gap_eV": {"r²SCAN+rVV10": 0.349, "r²SCAN": 0.339, "PBEsol": -0.003, "PBEsol with spin–orbit coupling": 0.085, "LDA": -0.005, "HSE06": 0.568}, "valence_and_conduction_edges_against_the_vacuum_above_eV": {"r²SCAN+rVV10": [-5.635, -5.286], "r²SCAN": [-5.647, -5.308], "PBEsol": [-5.285, -5.287], "PBEsol with spin–orbit coupling": [-5.18, -5.095], "LDA": [-5.441, -5.445], "HSE06": [-5.807, -5.24]}, "their_places": {"r²SCAN+rVV10": ["Γ", "Γ"], "PBEsol with spin–orbit coupling": ["0.11 of the way from Γ to K", "0.07 of the way from Γ to K"], "HSE06": ["Γ", "Γ"]}}, "reversed_form_on_the_same_lattice": {"energy_meV_per_cell": {"r²SCAN+rVV10": -17.8, "r²SCAN": -16.3, "PBEsol": -155.3, "LDA": -146.8, "HSE06": -91.0}, "potential's_step_V": {"r²SCAN+rVV10": 1.293, "r²SCAN": 1.299, "PBEsol": 1.185, "LDA": 1.201, "HSE06": 1.353}, "r²SCAN+rVV10_bonds_A": ["Al: 3 Se at 2.57, 3 Te at 2.86", "In: 3 Se at 2.63, 1 Te at 2.72"], "gap_eV": {"r²SCAN+rVV10": 0.895, "r²SCAN": 0.897, "PBEsol": 0.565, "PBEsol with spin–orbit coupling": 0.336, "LDA": 0.516, "HSE06": 1.199}, "valence_and_conduction_edges_against_the_vacuum_above_eV": {"r²SCAN+rVV10": [-4.902, -4.006], "r²SCAN": [-4.922, -4.025], "PBEsol": [-4.721, -4.156], "PBEsol with spin–orbit coupling": [-4.482, -4.147], "LDA": [-4.853, -4.336], "HSE06": [-5.071, -3.872]}, "their_places": {"r²SCAN+rVV10": ["0.13 of the way from Γ to M", "Γ"], "PBEsol with spin–orbit coupling": ["Γ", "Γ"], "HSE06": ["0.13 of the way from Γ to M", "Γ"]}}, "other_forms'_energies_on_that_lattice_meV_per_cell": {"with sixfold metals and the middle anion centred (AbCaB)": {"r²SCAN+rVV10": 69.03, "r²SCAN": 120.5, "PBEsol": -105.96, "LDA": -112.3, "HSE06": 91.05}, "with sixfold metals and the middle anion off-centre": {"r²SCAN+rVV10": -0.78, "r²SCAN": 35.26, "PBEsol": -148.79, "LDA": -151.38}, "polar, but stacked as AbBaC": {"r²SCAN+rVV10": -17.62, "r²SCAN": -17.73, "PBEsol": -15.88, "LDA": -15.88}}, "other_forms'_energies_on_their_own_lattices_meV_per_cell": {"with sixfold metals and the middle anion centred (AbCaB)": {"r²SCAN+rVV10": 13.41, "r²SCAN": 62.53, "PBEsol": -166.41, "LDA": -171.49}, "with sixfold metals and the middle anion off-centre": {"r²SCAN+rVV10": -38.08, "r²SCAN": -2.53, "PBEsol": -183.38, "LDA": -185.39}, "polar, but stacked as AbBaC": {"r²SCAN+rVV10": -17.73, "r²SCAN": -17.82, "PBEsol": -15.99, "LDA": -16.03}, "with the polarity reversed": {"r²SCAN+rVV10": -31.91, "r²SCAN": -29.95, "PBEsol": -168.58, "LDA": -160.38}}, "reversal_with_the_lattice_held": {"barrier_meV_per_cell": {"r²SCAN+rVV10": 43.89, "r²SCAN": 64.18, "HSE06": 12.93}, "barrier_back_from_the_reversed_form_meV_per_cell": {"r²SCAN+rVV10": 61.7, "r²SCAN": 80.52}, "methods_agree_that_the_top_is_above_the_polar_form": "yes", "route": {"r²SCAN+rVV10": "Relaxed along its whole length. On part of it both metals are sixfold.", "r²SCAN": "Relaxed along its whole length. On part of it both metals are sixfold."}, "r²SCAN+rVV10_path": {"distance_over_all_atoms_A": [0.0, 0.38, 0.77, 1.17, 1.55, 1.94, 2.33, 2.68, 3.1, 3.51, 3.89, 4.28, 4.66, 5.06], "energy_meV_per_cell": [0.0, 3.1, 9.4, 16.7, 22.2, 18.6, 3.4, 8.1, 32.2, 43.9, 35.5, 13.6, -8.1, -17.8], "HSE06_energy_meV_per_cell": [0.0, 2.7, 7.6, 11.9, 12.2, 3.0, -10.5, -5.9, -0.1, -4.4, -23.6, -53.0, -79.6, -91.0], "polar_shift_A": [0.29, 0.28, 0.25, 0.19, 0.12, 0.04, -0.05, -0.13, -0.23, -0.32, -0.4, -0.46, -0.5, -0.51], "potential's_step_V": [-1.42, -1.39, -1.3, -1.17, -0.99, -0.69, -0.3, 0.01, 0.53, 0.84, 1.06, 1.2, 1.27, 1.29], "bonds_at_the_top_A": ["Al: 1 Se at 2.50, 1 Se at 2.60, 1 Se at 2.61, 1 Te at 2.82, 1 Te at 2.84, 1 Te at 3.15", "In: 1 Se at 2.61, 2 Se at 2.65, 1 Te at 2.74"], "largest_force_left_at_the_top_eV_per_A": 0.014}}, "other_forms_in_larger_cells": {"search": "The learned potential PET-MAD relaxed 96 shaken starts in cells of 1×1, 2×1, 1×2, 3×1 and 2×2, on the polar form's lattice. r²SCAN+rVV10 then roughly relaxed its lowest other forms, which can lead back to one that is listed above.", "r²SCAN+rVV10": [{"cell": "2×2", "energy_over_the_polar_form_meV_per_cell": -45.0, "space_group_within_0.1_A": "Cm", "size_of_its_step_V": 0.13, "thickness_A": 6.98}, {"cell": "2×2", "energy_over_the_polar_form_meV_per_cell": -10.0, "space_group_within_0.1_A": "P1", "size_of_its_step_V": 0.28, "thickness_A": 7.52}]}, "r²SCAN+rVV10_structure_relaxed_from_a_polar_start": {"cell_A": [[3.4565, -1.9956, 0.0], [3.4565, 1.9956, 0.0], [0.0, 0.0, 21.0]], "fractional_positions": {"Se": "0.0000 0.0000 0.3382; 0.0000 0.0000 0.6618", "Al": "0.3333 0.3333 0.3864", "Te": "0.3333 0.3333 0.5062", "In": "0.6667 0.6667 0.5984"}}, "notes_on_the_results": {"doubts": ["In PBEsol, PBEsol with spin–orbit coupling and LDA the gap of the relaxed form is under 0.15 eV, or closed (bands that overlap can show as a negative gap, or as a small positive one). So small a gap is rough, since the k-mesh and the smearing can move it by a few hundredths of an eV or more.", "In PBEsol and LDA the gap closes with no polar shift or at the top, so those energies depend more on the k-mesh."]}, "run_times": ["r²SCAN+rVV10 relaxation in VASP, 9 runs (5 atoms): 144 to 602 s each on 8 vCPUs (AMD EPYC, Intel Xeon).", "r²SCAN+rVV10 single point and bands in VASP, 2 runs (5 atoms): 103 to 106 s each on 16 vCPUs (AMD EPYC).", "r²SCAN+rVV10 relaxation in VASP, 12 runs (5 atoms): 420 to 1,847 s each on 16 vCPUs (AMD EPYC, Intel Xeon).", "r²SCAN+rVV10 elastic band in VASP (5 atoms): 1,988 s on 32 vCPUs (Intel Xeon).", "r²SCAN+rVV10 single points in VASP, 9 runs (5 to 20 atoms): 63 to 192 s each on 16 vCPUs (AMD EPYC, Intel Xeon).", "r²SCAN+rVV10 single points in VASP, 20 runs (5 atoms): 78 to 360 s each on 32 vCPUs (AMD EPYC, Intel Xeon).", "r²SCAN relaxation in VASP, 8 runs (5 atoms): 128 to 383 s each on 8 vCPUs (AMD EPYC, Intel Xeon).", "r²SCAN single point and bands in VASP, 2 runs (5 atoms): 68 to 143 s each on 16 vCPUs (AMD EPYC, Intel Xeon).", "r²SCAN relaxation in VASP, 11 runs (5 atoms): 372 to 1,822 s each on 16 vCPUs (AMD EPYC, Intel Xeon).", "r²SCAN elastic band in VASP, 2 runs (5 atoms): 504 to 1,851 s each on 32 vCPUs (AMD EPYC).", "r²SCAN single points in VASP, 8 runs (5 atoms): 49 to 126 s each on 16 vCPUs (AMD EPYC, Intel Xeon).", "r²SCAN single points in VASP, 20 runs (5 atoms): 55 to 174 s each on 32 vCPUs (AMD EPYC, Intel Xeon).", "PBEsol relaxation in VASP, 17 runs (5 atoms): 70 to 1,818 s each on 8 vCPUs (AMD EPYC, Intel Xeon).", "PBEsol single point and bands in VASP, 2 runs (5 atoms): 69 to 74 s each on 8 vCPUs (AMD EPYC, Intel Xeon).", "PBEsol single point and bands with spin–orbit coupling in VASP, 2 runs (5 atoms): 152 to 155 s each on 16 vCPUs (Intel Xeon).", "PBEsol single point and bands in VASP (5 atoms): 42 s on 32 vCPUs (AMD EPYC).", "PBEsol single points in VASP, 8 runs (5 atoms): 34 to 49 s each on 8 vCPUs (Intel Xeon).", "PBEsol single points in VASP, 8 runs (5 atoms): 71 to 162 s each on 16 vCPUs (AMD EPYC, Intel Xeon).", "LDA relaxation in VASP, 16 runs (5 atoms): 43 to 1,721 s each on 8 vCPUs (AMD EPYC, Intel Xeon).", "LDA single point and bands in VASP, 2 runs (5 atoms): 46 to 77 s each on 8 vCPUs (AMD EPYC).", "LDA single point and bands in VASP (5 atoms): 37 s on 32 vCPUs (AMD EPYC).", "LDA single points in VASP, 8 runs (5 atoms): 36 to 69 s each on 8 vCPUs (AMD EPYC, Intel Xeon).", "LDA single points in VASP, 8 runs (5 atoms): 80 to 169 s each on 16 vCPUs (AMD EPYC, Intel Xeon).", "HSE06 single point in VASP, 17 runs (5 atoms): 551 to 2,769 s each on 32 vCPUs (AMD EPYC, Intel Xeon).", "r²SCAN+rVV10 single points with spin in VASP (5 atoms): 464 s on 16 vCPUs (AMD EPYC).", "r²SCAN+rVV10 single points with spin in VASP (5 atoms): 272 s on 8 vCPUs (AMD EPYC).", "a search for other forms with the learned potential PET-MAD (20 atoms): 180 s on 16 vCPUs (AMD EPYC).", "r²SCAN+rVV10 relaxation in VASP, 2 runs (20 atoms): 458 to 665 s each on 32 vCPUs (AMD EPYC)."]}